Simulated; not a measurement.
{"formula": "MnPtGe", "space_group": "Pnma", "property": "Bader charges", "method": {"name": "r²SCAN, with Bader's analysis of the density", "program": "our DFT code", "known_error": "In our tests on over 100 crystals, our DFT code's and VASP's mean charges of an element differed by 0.01 e in the median, and by about 0.3 e at most, in perchlorates, where our DFT code's match a calculation with all the electrons."}, "notes": ["A Bader charge is not an oxidation state: in a salt it's usually smaller, and in an alloy it also counts how the atoms share the space.", "Our own script averages the atoms' charges, and gives any maximum of the density on a bond between two like atoms of a non-metal or metalloid to those atoms.", "Electrons between the atoms, as in an electride, count as an atom's unless the density has a maximum there.", "The values leave out spin–orbit coupling.", "The remaining notes are on the crystal's structure and ground state.", "r²SCAN can give a metal moments that are too large, or that the real one lacks, and can choose the wrong order.", "r²SCAN's large moments on Mn made several metals' volumes over 5% too large in our tests."], "caution": "The crystal's structure or ground state is in some doubt; see the notes after the results.", "structure": {"cell": {"a": 6.355, "b": 3.871, "c": 7.89}, "sites": [["Mn", "4c", -0.0314, 0.25, 0.1655], ["Pt", "4c", 0.224, 0.25, 0.637], ["Ge", "4c", 0.3307, 0.25, 0.9385]], "relaxed_in": "r²SCAN", "starting_structure": "a calculated one from the Alexandria database"}, "values": {"mean_charges_e": {"Mn": 0.98, "Pt": -1.33, "Ge": 0.34}, "mean_basin_volumes_Å3": {"Mn": 11.9, "Pt": 21.9, "Ge": 14.7}}, "ground_state": {"method": "r²SCAN", "program": "our DFT code", "energy_above_hull_meV_per_atom": 21, "magnetic_order": "antiferromagnetic"}, "notes_on_the_results": {"notes": ["The remaining notes are on the crystal's structure and ground state.", "The crystal's relaxation moved far from the starting structure.", "In its magnetic order, a distortion shifts atoms by up to 0.02 Å, which is averaged out in the structure that is given."]}, "run_times": {"this_property": ["Our DFT code, r²SCAN single point with Bader charges (24 atoms, 240 k-points, spin-polarised): 2.6 min on 16 vCPUs (Intel Xeon)."]}}